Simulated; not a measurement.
{"formula": "EuAu5Ga", "space_group": "I-4m2", "property": "relaxed structure and formation energy", "method": {"name": "r²SCAN", "program": "dft", "known_error": "On alloys and other crystals with few anions or none in our tests, it missed measured formation enthalpies by 0.05 eV per atom and volumes by 1.5% on average. Its competing phases and elements may have used any of our builds. Put on one zero, their energies agreed within 0.13 meV per atom in nine of ten, but about one magnetic run in fifty ended in another state."}, "notes": ["A learned potential took the relaxation's first steps, and DFT finished it. No distortion of lower symmetry was looked for, except any that an order of spins or orbitals brings, so the crystal may be unstable against one.", "The values with spin–orbit coupling rest on a further run, with no atom moved and the spins started along c. All the others leave it out.", "The hull is built from a list of measured and predicted phases of these elements, in the same method. Most of those were relaxed by a learned potential and then loosely by DFT, which in a few left the potential's cell as it was.", "In our tests the cohesive energies of 22 transition metals missed by 0.4 eV per atom on average, and a compound carries its elements' errors in proportion.", "The states at the Fermi level are averaged over about 0.1 eV.", "A label such as Au1 counts that element's sites, in the structure's order.", "Our list of phases has no other structure of this formula, so none was compared.", "r²SCAN puts Eu's filled 4f levels too high, which narrows the gap of a compound of divalent Eu or closes it, and its volume can be 5% too small.", "r²SCAN can choose the wrong magnetic order in a metal."], "caution": "Some of these results are doubtful; see the notes after them.", "values": {"formation_energy_eV_per_atom": -0.464, "energy_above_hull_meV_per_atom": 5, "cohesive_energy_eV_per_atom": 3.63, "band_gap_eV": 0.0, "states_at_fermi_level_per_eV_per_atom": 0.41, "unenhanced_sommerfeld_coefficient_mJ_per_K2_per_mol_of_atoms": 0.97, "density_g_per_cm3": 14.68, "volume_Å3_per_atom": 19.5, "magnetic_order": "ferromagnetic", "kind_of_order_is_decided_in_this_method": false, "net_moment_μB_per_formula_unit": 6.96, "formation_energy_with_spin_orbit_eV_per_atom": -0.471, "band_gap_with_spin_orbit_eV": 0.0, "states_at_fermi_level_with_spin_orbit_per_eV_per_atom": 0.62, "dimensions_of_bonding": 3, "is_polar": false, "nearest_neighbours_Å": {"Au–Ga": 2.65, "Au–Au": 2.8, "Eu–Au": 3.1}, "neighbours": {"Eu": "12 Au (4 at 3.10 and 8 at 3.31 Å)", "Au1": "2 Ga at 2.65 Å (180° apart) and 8 Au at 2.92 Å", "Au2": "6 Au (2 at 2.80, 2 at 2.88 and 2 at 2.92 Å), 2 Ga at 2.92 Å and 3 Eu (1 at 3.10 and 2 at 3.31 Å)", "Ga": "10 Au (2 at 2.65 and 8 at 2.92 Å)"}, "shortest_distances_of_other_pairs_Å": {"Eu–Ga": 3.82}, "lowest_mixture_of_other_formulas": [{"formula": "EuAu6", "space_group": "C2/c", "share_of_atoms": 0.524, "formation_energy_eV_per_atom": -0.421, "structure_is_by_analogy": true}, {"formula": "Eu2Au6Ga3", "space_group": "R-3c", "share_of_atoms": 0.374, "formation_energy_eV_per_atom": -0.613, "structure_is_by_analogy": true}, {"formula": "Au3Ga2", "space_group": "Pnma", "share_of_atoms": 0.102, "formation_energy_eV_per_atom": -0.187, "structure_is_from": "Alexandria"}], "energy_above_that_mixture_meV_per_atom": 5}, "structure": {"cell": {"a": 7.176, "c": 5.302}, "sites": [["Eu", "2a", 0, 0, 0], ["Au", "2c", 0, 0.5, 0.25], ["Au", "8g", 0.3051, 0.3051, 0], ["Ga", "2d", 0, 0.5, 0.75]], "relaxed_in": "r²SCAN", "before_relaxation": {"source": "a calculated one, made by putting other elements into a structure from the Materials Project or the Crystallography Open Database and relaxing it with the learned potential PET-OMat", "space_group": "I-4m2", "cell": {"a": 7.25, "c": 5.36}, "sites": [["Eu", "2a", 0, 0, 0], ["Au", "2c", 0, 0.5, 0.25], ["Au", "8g", 0.3053, 0.3053, 0], ["Ga", "2d", 0, 0.5, 0.75]]}}, "notes_on_the_results": {"notes": ["The formation energy is relative to distorted bcc Eu (antiferromagnetic in r²SCAN), fcc Au and α-Ga.", "The magnetic order is undecided, since the lowest states are too close to rank with confidence.", "Spin–orbit coupling's change in the states at the Fermi level is so large that it may come from a sharp peak in the density of states, and is then unreliable."]}, "run_times": {"relaxation_and_ground_state": ["The learned potential PET-OMat, first guess at the structure, which DFT may not use (7 atoms): 7 s on 4 vCPUs (Intel Xeon).", "r²SCAN single point, 5 runs (spin-polarised): from 8 s (7 atoms, 96 k-points) to 24 s (7 atoms, 768 k-points) on 4 vCPUs (AMD EPYC), summing to 83 s.", "r²SCAN single point, 7 runs (spin-polarised): from 20 s to 1.8 min (both of those: 28 atoms, 64 k-points, light settings) on 16 vCPUs, summing to 4.6 min.", "r²SCAN relaxation (7 atoms, 7×7×7 k-mesh, spin-polarised, 5 steps): 30 s on 16 vCPUs (Intel Xeon).", "r²SCAN single point with band energies (7 atoms, 768 k-points, bands at 216 k-points, spin-polarised): 19 s on 16 vCPUs (AMD EPYC).", "r²SCAN single point with density of states (7 atoms, 6×6×6 k-mesh, 12×12×12 k-mesh for the density of states, spin-polarised): 34 s on 16 vCPUs (Intel Xeon).", "r²SCAN+SOC single point with density of states (7 atoms, 6×6×6 k-mesh, 12×12×12 k-mesh for the density of states): 71 s on 16 vCPUs (Intel Xeon).", "Together these used 2.0 vCPU-hours."]}}